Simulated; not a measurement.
{"formula": "La6PdZn2", "space_group": "P-62m", "property": "magnetic moments under pressure", "method": {"name": "r²SCAN, from cells of slightly less and more volume with the shape and atoms relaxed, at 0 K", "program": "dft", "known_error": "In our tests of r²SCAN on three strongly magnetic metals, the net moment's fall with pressure was within 12% of the measured one in two of them, but three times too small in YFe₂, and in 29 crystals whose d ln m/d ln V was 1 or more, another meta-GGA found no magnetic order in half, and typically differed by a factor of two in the rest."}, "caution": "The crystal's structure or ground state is in some doubt; see the notes after the results.", "structure": {"cell": {"a": 8.862, "c": 3.873}, "sites": [["La", "3f", 0.4079, 0, 0], ["La", "3g", 0.7435, 0, 0.5], ["Pd", "1a", 0, 0, 0], ["Zn", "2d", "1/3", "2/3", 0.5]], "relaxed_in": "r²SCAN", "starting_structure": "a calculated one from the Alexandria database"}, "values": {"log_moment_slope_with_log_volume": null, "hydrostatic_bulk_modulus_GPa": 30.6}, "ground_state": {"method": "r²SCAN", "program": "dft", "energy_above_hull_meV_per_atom": 52, "magnetic_order": "ferromagnetic", "kind_of_order_is_decided_in_this_method": false}, "notes_on_the_results": {"notes": ["With 0.5% less and more volume (steps of 0.005 in ln V), and the shape and atoms relaxed, in the same magnetic order, the pressure changes by +0.151 and −0.155 GPa, which is a bulk modulus of 30.6 GPa. Each 1% of volume changes a by 0.24% and c by 0.52%.", "The usual steps of 2%, with a looser tolerance on the forces, were set aside, since a cell's spin density had fallen by over half, or doubled. That may be the crystal's own response, in which case these results hold only for small changes of volume, or it may be numerical, as where a run ends in a higher electronic state.", "Its elastic constants, which are themselves uncertain, give a hydrostatic bulk modulus that differs by over 5%, so the modulus and any slopes are rough.", "The three cells that give the values were all relaxed in the DFT code. The run times, inputs and messages also cover those of the larger steps.", "The remaining notes are on the crystal's structure and ground state.", "The magnetic order is undecided, since the lowest states are too close to rank with confidence. DFT often gives a metal weak moments that the real one lacks, so this one's may not be real."]}, "run_times": {"this_property": ["r²SCAN relaxation in a fixed cell, 6 runs (9 atoms, 468 k-points, spin-polarised): from 1.9 min (1 step) to 3.2 min (3 steps) on 16 vCPUs (Intel Xeon), summing to 16 min.", "r²SCAN relaxation in a fixed cell, 3 runs (9 atoms, 468 k-points, spin-polarised): from 5.5 min (2 steps) to 9.8 min (3 steps) on 4 vCPUs (Intel Xeon), summing to 23 min.", "Together these used 5.8 vCPU-hours."]}}